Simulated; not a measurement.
{"material": "amorphous Al₀.₅La₀.₅O₀.₉₁N₀.₃₉ on GaN", "family": "amorphous insulators on GaN and silicon carbide", "design": {"channel": "GaN", "host": "Al", "guest": "La", "share": 0.5, "nitrogen": 0.3}, "what": "one periodic stack of amorphous Al₀.₅La₀.₅O₀.₉₁N₀.₃₉ and GaN(0001), with two interfaces", "formula": "Al25Ga120La25H18N142O51", "method": "Quenched from the melt with the learned potential PET-MAD, and partly relaxed in r²SCAN with the channel's inner planes held. The barriers use this stack's line-up, HSE06 edges for the channel, and dielectric-dependent PBE0 edges for the vibrating glass. The channel is two mirrored halves, whose backs are capped with hydrogen and face each other across a gap.", "check_against_measurements": {"summary": "Barriers for holes were compared with 18 photoemission values from three groups, mostly of simple oxides on GaN. A change of insulator within one group's values was 0.63 eV off, against 1.03 eV for predicting no change, but among the metal oxides alone it was hardly better than predicting no change. Barriers for electrons failed the same check (1.6 eV off, no better than no change), and oxynitrides, the interface's own dipole and the other properties are unchecked.", "properties": {"barrier for holes": {"bar": "missed, with an error in a change of 0.63 eV, where 0.5 was allowed and predicting no change gives 1.03", "least_change_taken_as_resolved": "0.65 eV"}}, "failed": {"barrier for electrons": "an error in a change of 1.63 eV, against a bar of 0.50 and 1.60 for predicting no change"}}, "known_limit": "Against 12 measured cases on GaN and SiC, ten of this method's conduction edges were within about 0.8 eV, as often high as low. MgO's was about 3 eV too low, and that of an oxide of Al and Ti 1.5 eV too high. So a change in the barrier for electrons between insulators was no better than predicting none.", "caveats": ["By our own rule, a cell is partly crystallised if its cations' strongest Bragg peak is over half a perfect crystal's. Glassy ones have 0.15 to 0.4 of it, and some lie between.", "The hybrid's gaps of these glasses can miss those of real films by about 2 eV either way. Silica's is 9.9 eV against a measured 8.9 (Afanas'ev and Stesmans, 2000), and MgO's barriers on GaN are 2.3 eV for holes and 0.1 for electrons, against a measured 1.2 and 2.8 (Supardan and colleagues, 2019)."], "against_photoemission": "This very pair wasn't compared. In the check's Al₂O₃ on GaN, the insulator's conduction edge over the channel's valence edge is 0.13 eV above the median of 3 series of measurements (whose values span 0.8 eV), and the barrier for holes is within 0.1 eV of the median of 2 series of measurements (whose values span 0.8 eV). In the check's Al₀.₆₄Ti₀.₃₆O₁.₆₈ on GaN, the insulator's conduction edge over the channel's valence edge is 1.55 eV above one group's measured value, and the barrier for holes is 0.66 eV above one group's measured value. In the check's La₂O₃ on GaN, the barrier for holes is 0.97 eV below one group's measured value. Nitrogen moves the valence edge, and this design may miss by another amount.", "quench_ps": 13.8, "partly_crystallised": false, "strongest_bragg_peak_of_the_cations": 0.2, "barriers_ev": {"electrons": 1.475, "holes": -0.404}, "r2scan_gap_at_one_k_point_ev": 1.255, "largest_force_left_ev_angstrom": 0.106, "structure_from_learned_potential": {"lattice_angstrom": [[9.567, 5.524, 0.0], [-9.567, 5.524, 0.0], [0.0, 0.0, 48.361]], "sites_fractional": [["Ga", 0.0074, 0.5012, 0.5818], ["Ga", 0.1698, 0.8354, 0.573], ["Ga", 0.0056, 0.0038, 0.5817], ["Ga", 0.1734, 0.3364, 0.5815], ["Ga", 0.3424, 0.669, 0.5803], ["Ga", 0.3334, 0.1697, 0.5838], ["Ga", 0.5038, 0.5016, 0.5792], ["Ga", 0.6763, 0.835, 0.5797], ["Ga", 0.5067, 0.0061, 0.5822], ["Ga", 0.6721, 0.3383, 0.5786], ["Ga", 0.8377, 0.6648, 0.5768], ["Ga", 0.8391, 0.1682, 0.5764], ["N", 0.1738, 0.669, 0.5677], ["N", 0.3382, 0.0042, 0.5685], ["N", 0.1697, 0.1685, 0.5672], ["N", 0.338, 0.5032, 0.5661], ["N", 0.5076, 0.839, 0.5686], ["N", 0.5013, 0.3325, 0.5676], ["N", 0.6702, 0.6663, 0.5658], ["N", 0.8388, 0.9997, 0.5662], ["N", 0.6689, 0.1684, 0.566], ["N", 0.843, 0.5005, 0.5661], ["N", 0.0043, 0.8365, 0.5656], ["N", 0.0077, 0.3382, 0.5668], ["Ga", 0.1672, 0.6647, 0.5259], ["Ga", 0.3363, 0.0036, 0.5264], ["Ga", 0.167, 0.1671, 0.5272], ["Ga", 0.3334, 0.4996, 0.5263], ["Ga", 0.5013, 0.8345, 0.5271], ["Ga", 0.4995, 0.333, 0.5268], ["Ga", 0.666, 0.6662, 0.5258], ["Ga", 0.8342, 0.9993, 0.5261], ["Ga", 0.6665, 0.1667, 0.526], ["Ga", 0.8349, 0.4994, 0.5259], ["Ga", 0.9994, 0.8347, 0.5252], ["Ga", 0.0022, 0.3347, 0.5264], ["N", 0.0, 0.5, 0.5132], ["N", 0.1667, 0.8333, 0.5132], ["N", 0.0, 0.0, 0.5132], ["N", 0.1667, 0.3333, 0.5132], ["N", 0.3333, 0.6667, 0.5132], ["N", 0.3333, 0.1667, 0.5132], ["N", 0.5, 0.5, 0.5132], ["N", 0.6667, 0.8333, 0.5132], ["N", 0.5, 0.0, 0.5132], ["N", 0.6667, 0.3333, 0.5132], ["N", 0.8333, 0.6667, 0.5132], ["N", 0.8333, 0.1667, 0.5132], ["Ga", 0.0, 0.5, 0.4728], ["Ga", 0.1667, 0.8333, 0.4728], ["Ga", 0.0, 0.0, 0.4728], ["Ga", 0.1667, 0.3333, 0.4728], ["Ga", 0.3333, 0.6667, 0.4728], ["Ga", 0.3333, 0.1667, 0.4728], ["Ga", 0.5, 0.5, 0.4728], ["Ga", 0.6667, 0.8333, 0.4728], ["Ga", 0.5, 0.0, 0.4728], ["Ga", 0.6667, 0.3333, 0.4728], ["Ga", 0.8333, 0.6667, 0.4728], ["Ga", 0.8333, 0.1667, 0.4728], ["N", 0.1667, 0.6667, 0.4595], ["N", 0.3333, 1.0, 0.4595], ["N", 0.1667, 0.1667, 0.4595], ["N", 0.3333, 0.5, 0.4595], ["N", 0.5, 0.8333, 0.4595], ["N", 0.5, 0.3333, 0.4595], ["N", 0.6667, 0.6667, 0.4595], ["N", 0.8333, 1.0, 0.4595], ["N", 0.6667, 0.1667, 0.4595], ["N", 0.8333, 0.5, 0.4595], ["N", 0.0, 0.8333, 0.4595], ["N", 1.0, 0.3333, 0.4595], ["Ga", 0.1667, 0.6667, 0.4191], ["Ga", 0.3333, 1.0, 0.4191], ["Ga", 0.1667, 0.1667, 0.4191], ["Ga", 0.3333, 0.5, 0.4191], ["Ga", 0.5, 0.8333, 0.4191], ["Ga", 0.5, 0.3333, 0.4191], ["Ga", 0.6667, 0.6667, 0.4191], ["Ga", 0.8333, 1.0, 0.4191], ["Ga", 0.6667, 0.1667, 0.4191], ["Ga", 0.8333, 0.5, 0.4191], ["Ga", 0.0, 0.8333, 0.4191], ["Ga", 1.0, 0.3333, 0.4191], ["N", 0.0, 0.5, 0.4058], ["N", 0.1667, 0.8333, 0.4058], ["N", 0.0, 0.0, 0.4058], ["N", 0.1667, 0.3333, 0.4058], ["N", 0.3333, 0.6667, 0.4058], ["N", 0.3333, 0.1667, 0.4058], ["N", 0.5, 0.5, 0.4058], ["N", 0.6667, 0.8333, 0.4058], ["N", 0.5, 0.0, 0.4058], ["N", 0.6667, 0.3333, 0.4058], ["N", 0.8333, 0.6667, 0.4058], ["N", 0.8333, 0.1667, 0.4058], ["Ga", 0.0, 0.5, 0.3654], ["Ga", 0.1667, 0.8333, 0.3654], ["Ga", 0.0, 0.0, 0.3654], ["Ga", 0.1667, 0.3333, 0.3654], ["Ga", 0.3333, 0.6667, 0.3654], ["Ga", 0.3333, 0.1667, 0.3654], ["Ga", 0.5, 0.5, 0.3654], ["Ga", 0.6667, 0.8333, 0.3654], ["Ga", 0.5, 0.0, 0.3654], ["Ga", 0.6667, 0.3333, 0.3654], ["Ga", 0.8333, 0.6667, 0.3654], ["Ga", 0.8333, 0.1667, 0.3654], ["N", 0.1667, 0.6667, 0.3521], ["N", 0.3333, 1.0, 0.3521], ["N", 0.1667, 0.1667, 0.3521], ["N", 0.3333, 0.5, 0.3521], ["N", 0.5, 0.8333, 0.3521], ["N", 0.5, 0.3333, 0.3521], ["N", 0.6667, 0.6667, 0.3521], ["N", 0.8333, 1.0, 0.3521], ["N", 0.6667, 0.1667, 0.3521], ["N", 0.8333, 0.5, 0.3521], ["N", 0.0, 0.8333, 0.3521], ["N", 1.0, 0.3333, 0.3521], ["H", 0.3333, 1.0, 0.331], ["H", 0.1667, 0.1667, 0.331], ["H", 0.3333, 0.5, 0.331], ["H", 0.5, 0.8333, 0.331], ["H", 0.6667, 0.6667, 0.331], ["H", 0.6667, 0.1667, 0.331], ["H", 0.8333, 0.5, 0.331], ["H", 0.0, 0.8333, 0.331], ["H", 1.0, 0.3333, 0.331], ["Ga", 0.9985, 0.4984, 0.0025], ["Ga", 0.1611, 0.8339, 0.0004], ["Ga", 0.9962, 0.0028, 0.9994], ["Ga", 0.1643, 0.3311, 0.9949], ["Ga", 0.3276, 0.6658, 0.0006], ["Ga", 0.3277, 0.164, 0.0015], ["Ga", 0.4979, 0.5057, 0.9982], ["Ga", 0.6675, 0.8363, 0.0077], ["Ga", 0.4946, 0.9958, 0.9985], ["Ga", 0.661, 0.3291, 0.0009], ["Ga", 0.8341, 0.6681, 0.9991], ["Ga", 0.831, 0.1705, 0.9993], ["N", 0.1651, 0.6695, 0.0141], ["N", 0.3303, 0.9975, 0.0138], ["N", 0.1635, 0.1692, 0.0129], ["N", 0.328, 0.4987, 0.012], ["N", 0.4961, 0.8304, 0.013], ["N", 0.4968, 0.3369, 0.0123], ["N", 0.6672, 0.6673, 0.0131], ["N", 0.8312, 0.0043, 0.0146], ["N", 0.6605, 0.1631, 0.0136], ["N", 0.8282, 0.4989, 0.0127], ["N", 0.9958, 0.834, 0.0135], ["N", 0.0021, 0.333, 0.013], ["Ga", 0.1666, 0.6676, 0.0542], ["Ga", 0.3332, 0.9997, 0.0538], ["Ga", 0.1661, 0.1679, 0.0532], ["Ga", 0.3315, 0.4983, 0.0528], ["Ga", 0.4977, 0.8333, 0.0545], ["Ga", 0.4996, 0.3338, 0.0533], ["Ga", 0.6668, 0.6645, 0.0543], ["Ga", 0.8354, 0.0027, 0.0547], ["Ga", 0.6662, 0.1659, 0.0536], ["Ga", 0.8326, 0.5, 0.0537], ["Ga", 0.9998, 0.8339, 0.0536], ["Ga", 0.0015, 0.3327, 0.0533], ["N", 0.0, 0.5, 0.0669], ["N", 0.1667, 0.8333, 0.0669], ["N", 0.0, 0.0, 0.0669], ["N", 0.1667, 0.3333, 0.0669], ["N", 0.3333, 0.6667, 0.0669], ["N", 0.3333, 0.1667, 0.0669], ["N", 0.5, 0.5, 0.0669], ["N", 0.6667, 0.8333, 0.0669], ["N", 0.5, 0.0, 0.0669], ["N", 0.6667, 0.3333, 0.0669], ["N", 0.8333, 0.6667, 0.0669], ["N", 0.8333, 0.1667, 0.0669], ["Ga", 0.0, 0.5, 0.1074], ["Ga", 0.1667, 0.8333, 0.1074], ["Ga", 0.0, 0.0, 0.1074], ["Ga", 0.1667, 0.3333, 0.1074], ["Ga", 0.3333, 0.6667, 0.1074], ["Ga", 0.3333, 0.1667, 0.1074], ["Ga", 0.5, 0.5, 0.1074], ["Ga", 0.6667, 0.8333, 0.1074], ["Ga", 0.5, 0.0, 0.1074], ["Ga", 0.6667, 0.3333, 0.1074], ["Ga", 0.8333, 0.6667, 0.1074], ["Ga", 0.8333, 0.1667, 0.1074], ["N", 0.1667, 0.6667, 0.1206], ["N", 0.3333, 1.0, 0.1206], ["N", 0.1667, 0.1667, 0.1206], ["N", 0.3333, 0.5, 0.1206], ["N", 0.5, 0.8333, 0.1206], ["N", 0.5, 0.3333, 0.1206], ["N", 0.6667, 0.6667, 0.1206], ["N", 0.8333, 1.0, 0.1206], ["N", 0.6667, 0.1667, 0.1206], ["N", 0.8333, 0.5, 0.1206], ["N", 0.0, 0.8333, 0.1206], ["N", 1.0, 0.3333, 0.1206], ["Ga", 0.1667, 0.6667, 0.1611], ["Ga", 0.3333, 1.0, 0.1611], ["Ga", 0.1667, 0.1667, 0.1611], ["Ga", 0.3333, 0.5, 0.1611], ["Ga", 0.5, 0.8333, 0.1611], ["Ga", 0.5, 0.3333, 0.1611], ["Ga", 0.6667, 0.6667, 0.1611], ["Ga", 0.8333, 1.0, 0.1611], ["Ga", 0.6667, 0.1667, 0.1611], ["Ga", 0.8333, 0.5, 0.1611], ["Ga", 0.0, 0.8333, 0.1611], ["Ga", 1.0, 0.3333, 0.1611], ["N", 0.0, 0.5, 0.1743], ["N", 0.1667, 0.8333, 0.1743], ["N", 0.0, 0.0, 0.1743], ["N", 0.1667, 0.3333, 0.1743], ["N", 0.3333, 0.6667, 0.1743], ["N", 0.3333, 0.1667, 0.1743], ["N", 0.5, 0.5, 0.1743], ["N", 0.6667, 0.8333, 0.1743], ["N", 0.5, 0.0, 0.1743], ["N", 0.6667, 0.3333, 0.1743], ["N", 0.8333, 0.6667, 0.1743], ["N", 0.8333, 0.1667, 0.1743], ["Ga", 0.0, 0.5, 0.2148], ["Ga", 0.1667, 0.8333, 0.2148], ["Ga", 0.0, 0.0, 0.2148], ["Ga", 0.1667, 0.3333, 0.2148], ["Ga", 0.3333, 0.6667, 0.2148], ["Ga", 0.3333, 0.1667, 0.2148], ["Ga", 0.5, 0.5, 0.2148], ["Ga", 0.6667, 0.8333, 0.2148], ["Ga", 0.5, 0.0, 0.2148], ["Ga", 0.6667, 0.3333, 0.2148], ["Ga", 0.8333, 0.6667, 0.2148], ["Ga", 0.8333, 0.1667, 0.2148], ["N", 0.1667, 0.6667, 0.2281], ["N", 0.3333, 1.0, 0.2281], ["N", 0.1667, 0.1667, 0.2281], ["N", 0.3333, 0.5, 0.2281], ["N", 0.5, 0.8333, 0.2281], ["N", 0.5, 0.3333, 0.2281], ["N", 0.6667, 0.6667, 0.2281], ["N", 0.8333, 1.0, 0.2281], ["N", 0.6667, 0.1667, 0.2281], ["N", 0.8333, 0.5, 0.2281], ["N", 0.0, 0.8333, 0.2281], ["N", 1.0, 0.3333, 0.2281], ["H", 0.3333, 1.0, 0.2491], ["H", 0.1667, 0.1667, 0.2491], ["H", 0.3333, 0.5, 0.2491], ["H", 0.5, 0.8333, 0.2491], ["H", 0.6667, 0.6667, 0.2491], ["H", 0.6667, 0.1667, 0.2491], ["H", 0.8333, 0.5, 0.2491], ["H", 0.0, 0.8333, 0.2491], ["H", 1.0, 0.3333, 0.2491], ["O", 0.8289, 0.1657, 0.6143], ["La", 0.9881, 0.2041, 0.6482], ["O", 0.866, 0.7501, 0.6637], ["Al", 0.1957, 0.519, 0.6351], ["N", 0.672, 0.6226, 0.8361], ["N", 0.1695, 0.3314, 0.9528], ["La", 0.8608, 0.5263, 0.649], ["Al", 0.6547, 0.1415, 0.9502], ["N", 0.1853, 0.4765, 0.6723], ["Al", 0.4234, 0.0178, 0.739], ["La", 0.4457, 0.137, 0.6592], ["N", 0.1546, 0.8338, 0.9597], ["Al", 0.8229, 0.8002, 0.8377], ["Al", 0.0021, 0.0597, 0.6993], ["N", 0.9384, 0.1284, 0.9088], ["La", 0.1207, 0.0619, 0.8257], ["O", 0.02, 0.5881, 0.8541], ["Al", 0.9976, 0.8545, 0.9491], ["La", 0.1375, 0.1037, 0.7573], ["La", 0.4753, 0.3715, 0.7299], ["N", 0.9927, 0.9816, 0.6203], ["O", 0.3378, 0.8804, 0.8685], ["O", 0.9657, 0.6444, 0.7497], ["Al", 0.4173, 0.4537, 0.7897], ["O", 0.7673, 0.8596, 0.8071], ["Al", 0.0805, 0.5182, 0.8809], ["O", 0.3018, 0.657, 0.9603], ["N", 0.1391, 0.0786, 0.8748], ["O", 0.6844, 0.8003, 0.6183], ["La", 0.408, 0.8142, 0.9102], ["O", 0.698, 0.3435, 0.6165], ["La", 0.7158, 0.1416, 0.7089], ["O", 0.327, 0.1437, 0.9633], ["Al", 0.8651, 0.5086, 0.7249], ["O", 0.1797, 0.6875, 0.7925], ["O", 0.3567, 0.6622, 0.6193], ["O", 0.7283, 0.0921, 0.8661], ["O", 0.3925, 0.371, 0.6699], ["O", 0.7103, 0.5247, 0.9058], ["O", 0.0425, 0.5205, 0.6207], ["O", 0.0705, 0.886, 0.7795], ["O", 0.6821, 0.7779, 0.7453], ["O", 0.9162, 0.3693, 0.8911], ["O", 0.6521, 0.3063, 0.9618], ["O", 0.3829, 0.5689, 0.9119], ["La", 0.0882, 0.4725, 0.8172], ["La", 0.7712, 0.0764, 0.7828], ["Al", 0.8158, 0.1856, 0.8971], ["N", 0.5786, 0.9942, 0.7474], ["La", 0.1748, 0.3009, 0.8975], ["N", 0.1278, 0.6426, 0.9107], ["La", 0.505, 0.23, 0.8005], ["O", 0.7224, 0.2323, 0.6624], ["Al", 0.8492, 0.8101, 0.6307], ["O", 0.8319, 0.9103, 0.8655], ["N", 0.1878, 0.3567, 0.6204], ["O", 0.6264, 0.2779, 0.8481], ["O", 0.4078, 0.3326, 0.8912], ["O", 0.0025, 0.9267, 0.7186], ["O", 0.8475, 0.6866, 0.9599], ["O", 0.633, 0.8618, 0.9048], ["Al", 0.3708, 0.5191, 0.6818], ["Al", 0.3267, 0.5153, 0.947], ["O", 0.6751, 0.1878, 0.9146], ["O", 0.4742, 0.1189, 0.7065], ["La", 0.4286, 0.5216, 0.8596], ["O", 0.3754, 0.3467, 0.8201], ["N", 0.8673, 0.3451, 0.7307], ["O", 0.8496, 0.6669, 0.6142], ["O", 0.3811, 0.5308, 0.7188], ["Al", 0.5913, 0.7281, 0.8178], ["La", 0.1084, 0.4293, 0.7191], ["La", 0.7182, 0.7599, 0.6971], ["O", 0.1099, 0.1056, 0.67], ["La", 0.4535, 0.7427, 0.7501], ["N", 0.4973, 0.5327, 0.9594], ["N", 0.4855, 0.9898, 0.959], ["O", 0.0105, 0.5258, 0.9649], ["La", 0.7901, 0.6896, 0.7698], ["N", 0.5946, 0.0619, 0.8107], ["O", 0.9489, 0.8476, 0.9125], ["Al", 0.697, 0.1902, 0.6273], ["N", 0.8288, 0.179, 0.9607], ["O", 0.3929, 0.1438, 0.7577], ["La", 0.1139, 0.8158, 0.6989], ["O", 0.3258, 0.999, 0.9139], ["N", 0.9763, 0.9977, 0.9611], ["Al", 0.3241, 0.9932, 0.9502], ["N", 0.5287, 0.7821, 0.8483], ["Al", 0.5189, 0.6717, 0.633], ["La", 0.4719, 0.3322, 0.9375], ["La", 0.11, 0.8179, 0.8807], ["O", 0.0143, 0.1391, 0.7911], ["O", 0.3027, 0.3483, 0.7629], ["O", 0.0641, 0.2053, 0.721], ["La", 0.3819, 0.8562, 0.8232], ["O", 0.8369, 0.0218, 0.6871], ["O", 0.9866, 0.8193, 0.8396], ["Al", 0.1495, 0.6674, 0.9486], ["N", 0.3184, 0.1782, 0.6228], ["O", 0.2223, 0.9412, 0.6576], ["La", 0.7758, 0.5068, 0.8591], ["O", 0.8605, 0.2984, 0.8183], ["N", 0.5246, 0.6778, 0.6695], ["N", 0.1847, 0.4593, 0.8605], ["Al", 0.7094, 0.1815, 0.8371], ["O", 0.4929, 0.5065, 0.6181], ["O", 0.3271, 0.0571, 0.8268], ["N", 0.4451, 0.6322, 0.7943], ["O", 0.9665, 0.5763, 0.6934], ["O", 0.7162, 0.5348, 0.7217], ["N", 0.2627, 0.8399, 0.7379], ["Al", 0.1524, 0.0366, 0.6404], ["La", 0.6844, 0.7027, 0.9276], ["Al", 0.9702, 0.1516, 0.9474], ["O", 0.5301, 0.0486, 0.6199], ["Al", 0.1291, 0.7705, 0.7667], ["O", 0.5744, 0.4578, 0.7751], ["La", 0.4027, 0.1338, 0.8742], ["Al", 0.3455, 0.351, 0.6339], ["La", 0.8469, 0.4493, 0.9318], ["Al", 0.965, 0.9942, 0.8919], ["Al", 0.6703, 0.908, 0.8695]]}, "structure_after_r2scan": {"lattice_angstrom": [[9.567, 5.524, 0.0], [-9.567, 5.524, 0.0], [0.0, 0.0, 48.361]], "sites_fractional": [["Ga", 0.0033, 0.5001, 0.582], ["Ga", 0.1673, 0.835, 0.5736], ["Ga", 0.0019, 0.0032, 0.5821], ["Ga", 0.1698, 0.3357, 0.5823], ["Ga", 0.3379, 0.6678, 0.5801], ["Ga", 0.33, 0.17, 0.5844], ["Ga", 0.5006, 0.5015, 0.5798], ["Ga", 0.6725, 0.8342, 0.5797], ["Ga", 0.5042, 0.0048, 0.5816], ["Ga", 0.6688, 0.3376, 0.5787], ["Ga", 0.835, 0.6651, 0.5772], ["Ga", 0.8371, 0.168, 0.5769], ["N", 0.17, 0.668, 0.5675], ["N", 0.3358, 0.0042, 0.5685], ["N", 0.1669, 0.1681, 0.5674], ["N", 0.3351, 0.5024, 0.5662], ["N", 0.5041, 0.8374, 0.5682], ["N", 0.4983, 0.3327, 0.5677], ["N", 0.6672, 0.6657, 0.5658], ["N", 0.8353, 0.9992, 0.5663], ["N", 0.6674, 0.1684, 0.5659], ["N", 0.8399, 0.5005, 0.5663], ["N", 0.0019, 0.836, 0.5658], ["N", 0.0049, 0.3378, 0.5668], ["Ga", 0.1668, 0.6648, 0.5262], ["Ga", 0.3359, 0.0035, 0.5267], ["Ga", 0.1667, 0.1672, 0.5275], ["Ga", 0.333, 0.4993, 0.5266], ["Ga", 0.5008, 0.8342, 0.5271], ["Ga", 0.4989, 0.333, 0.5271], ["Ga", 0.6656, 0.666, 0.526], ["Ga", 0.8339, 0.9994, 0.5263], ["Ga", 0.6666, 0.1669, 0.5262], ["Ga", 0.8346, 0.4995, 0.5262], ["Ga", 0.9991, 0.8346, 0.5256], ["Ga", 0.002, 0.3346, 0.5267], ["N", 0.0, 0.5, 0.5132], ["N", 0.1667, 0.8333, 0.5132], ["N", 0.0, 0.0, 0.5132], ["N", 0.1667, 0.3333, 0.5132], ["N", 0.3333, 0.6667, 0.5132], ["N", 0.3333, 0.1667, 0.5132], ["N", 0.5, 0.5, 0.5132], ["N", 0.6667, 0.8333, 0.5132], ["N", 0.5, 0.0, 0.5132], ["N", 0.6667, 0.3333, 0.5132], ["N", 0.8333, 0.6667, 0.5132], ["N", 0.8333, 0.1667, 0.5132], ["Ga", 0.0, 0.5, 0.4728], ["Ga", 0.1667, 0.8333, 0.4728], ["Ga", 0.0, 0.0, 0.4728], ["Ga", 0.1667, 0.3333, 0.4728], ["Ga", 0.3333, 0.6667, 0.4728], ["Ga", 0.3333, 0.1667, 0.4728], ["Ga", 0.5, 0.5, 0.4728], ["Ga", 0.6667, 0.8333, 0.4728], ["Ga", 0.5, 0.0, 0.4728], ["Ga", 0.6667, 0.3333, 0.4728], ["Ga", 0.8333, 0.6667, 0.4728], ["Ga", 0.8333, 0.1667, 0.4728], ["N", 0.1667, 0.6667, 0.4595], ["N", 0.3333, 1.0, 0.4595], ["N", 0.1667, 0.1667, 0.4595], ["N", 0.3333, 0.5, 0.4595], ["N", 0.5, 0.8333, 0.4595], ["N", 0.5, 0.3333, 0.4595], ["N", 0.6667, 0.6667, 0.4595], ["N", 0.8333, 1.0, 0.4595], ["N", 0.6667, 0.1667, 0.4595], ["N", 0.8333, 0.5, 0.4595], ["N", 0.0, 0.8333, 0.4595], ["N", 1.0, 0.3333, 0.4595], ["Ga", 0.1667, 0.6667, 0.4191], ["Ga", 0.3333, 1.0, 0.4191], ["Ga", 0.1667, 0.1667, 0.4191], ["Ga", 0.3333, 0.5, 0.4191], ["Ga", 0.5, 0.8333, 0.4191], ["Ga", 0.5, 0.3333, 0.4191], ["Ga", 0.6667, 0.6667, 0.4191], ["Ga", 0.8333, 1.0, 0.4191], ["Ga", 0.6667, 0.1667, 0.4191], ["Ga", 0.8333, 0.5, 0.4191], ["Ga", 0.0, 0.8333, 0.4191], ["Ga", 1.0, 0.3333, 0.4191], ["N", 0.0, 0.5, 0.4058], ["N", 0.1667, 0.8333, 0.4058], ["N", 0.0, 0.0, 0.4058], ["N", 0.1667, 0.3333, 0.4058], ["N", 0.3333, 0.6667, 0.4058], ["N", 0.3333, 0.1667, 0.4058], ["N", 0.5, 0.5, 0.4058], ["N", 0.6667, 0.8333, 0.4058], ["N", 0.5, 0.0, 0.4058], ["N", 0.6667, 0.3333, 0.4058], ["N", 0.8333, 0.6667, 0.4058], ["N", 0.8333, 0.1667, 0.4058], ["Ga", 0.0, 0.5, 0.3654], ["Ga", 0.1667, 0.8333, 0.3654], ["Ga", 0.0, 0.0, 0.3654], ["Ga", 0.1667, 0.3333, 0.3654], ["Ga", 0.3333, 0.6667, 0.3654], ["Ga", 0.3333, 0.1667, 0.3654], ["Ga", 0.5, 0.5, 0.3654], ["Ga", 0.6667, 0.8333, 0.3654], ["Ga", 0.5, 0.0, 0.3654], ["Ga", 0.6667, 0.3333, 0.3654], ["Ga", 0.8333, 0.6667, 0.3654], ["Ga", 0.8333, 0.1667, 0.3654], ["N", 0.1667, 0.6667, 0.3521], ["N", 0.3333, 1.0, 0.3521], ["N", 0.1667, 0.1667, 0.3521], ["N", 0.3333, 0.5, 0.3521], ["N", 0.5, 0.8333, 0.3521], ["N", 0.5, 0.3333, 0.3521], ["N", 0.6667, 0.6667, 0.3521], ["N", 0.8333, 1.0, 0.3521], ["N", 0.6667, 0.1667, 0.3521], ["N", 0.8333, 0.5, 0.3521], ["N", 0.0, 0.8333, 0.3521], ["N", 1.0, 0.3333, 0.3521], ["H", 0.3333, 1.0, 0.331], ["H", 0.1667, 0.1667, 0.331], ["H", 0.3333, 0.5, 0.331], ["H", 0.5, 0.8333, 0.331], ["H", 0.6667, 0.6667, 0.331], ["H", 0.6667, 0.1667, 0.331], ["H", 0.8333, 0.5, 0.331], ["H", 0.0, 0.8333, 0.331], ["H", 1.0, 0.3333, 0.331], ["Ga", 0.9992, 0.4975, 0.0027], ["Ga", 0.1624, 0.8315, 0.0], ["Ga", 0.9967, 0.9997, 0.9997], ["Ga", 0.1633, 0.328, 0.9948], ["Ga", 0.3287, 0.6636, 0.9999], ["Ga", 0.3277, 0.1603, 1.0], ["Ga", 0.4976, 0.5022, 0.9979], ["Ga", 0.6682, 0.8352, 0.0072], ["Ga", 0.495, 0.9948, 0.9991], ["Ga", 0.6613, 0.3262, 0.0007], ["Ga", 0.8343, 0.6659, 0.9996], ["Ga", 0.8315, 0.1691, 0.9993], ["N", 0.1671, 0.668, 0.014], ["N", 0.3297, 0.996, 0.0139], ["N", 0.1654, 0.1673, 0.0127], ["N", 0.3283, 0.4967, 0.012], ["N", 0.4963, 0.8279, 0.0133], ["N", 0.4963, 0.333, 0.0121], ["N", 0.667, 0.6655, 0.0131], ["N", 0.8321, 0.0028, 0.0147], ["N", 0.662, 0.162, 0.014], ["N", 0.8282, 0.4966, 0.0131], ["N", 0.9973, 0.8316, 0.0138], ["N", 0.0024, 0.3318, 0.0132], ["Ga", 0.1672, 0.6677, 0.054], ["Ga", 0.3327, 0.9997, 0.0536], ["Ga", 0.1669, 0.168, 0.0529], ["Ga", 0.3313, 0.4982, 0.0525], ["Ga", 0.4976, 0.8328, 0.0542], ["Ga", 0.4991, 0.333, 0.0529], ["Ga", 0.6667, 0.6645, 0.0541], ["Ga", 0.8353, 0.0025, 0.0546], ["Ga", 0.6664, 0.1659, 0.0536], ["Ga", 0.8323, 0.4994, 0.0536], ["Ga", 0.0002, 0.8336, 0.0536], ["Ga", 0.0015, 0.3325, 0.0532], ["N", 0.0, 0.5, 0.0669], ["N", 0.1667, 0.8333, 0.0669], ["N", 0.0, 0.0, 0.0669], ["N", 0.1667, 0.3333, 0.0669], ["N", 0.3333, 0.6667, 0.0669], ["N", 0.3333, 0.1667, 0.0669], ["N", 0.5, 0.5, 0.0669], ["N", 0.6667, 0.8333, 0.0669], ["N", 0.5, 0.0, 0.0669], ["N", 0.6667, 0.3333, 0.0669], ["N", 0.8333, 0.6667, 0.0669], ["N", 0.8333, 0.1667, 0.0669], ["Ga", 0.0, 0.5, 0.1074], ["Ga", 0.1667, 0.8333, 0.1074], ["Ga", 0.0, 0.0, 0.1074], ["Ga", 0.1667, 0.3333, 0.1074], ["Ga", 0.3333, 0.6667, 0.1074], ["Ga", 0.3333, 0.1667, 0.1074], ["Ga", 0.5, 0.5, 0.1074], ["Ga", 0.6667, 0.8333, 0.1074], ["Ga", 0.5, 0.0, 0.1074], ["Ga", 0.6667, 0.3333, 0.1074], ["Ga", 0.8333, 0.6667, 0.1074], ["Ga", 0.8333, 0.1667, 0.1074], ["N", 0.1667, 0.6667, 0.1206], ["N", 0.3333, 1.0, 0.1206], ["N", 0.1667, 0.1667, 0.1206], ["N", 0.3333, 0.5, 0.1206], ["N", 0.5, 0.8333, 0.1206], ["N", 0.5, 0.3333, 0.1206], ["N", 0.6667, 0.6667, 0.1206], ["N", 0.8333, 1.0, 0.1206], ["N", 0.6667, 0.1667, 0.1206], ["N", 0.8333, 0.5, 0.1206], ["N", 0.0, 0.8333, 0.1206], ["N", 1.0, 0.3333, 0.1206], ["Ga", 0.1667, 0.6667, 0.1611], ["Ga", 0.3333, 1.0, 0.1611], ["Ga", 0.1667, 0.1667, 0.1611], ["Ga", 0.3333, 0.5, 0.1611], ["Ga", 0.5, 0.8333, 0.1611], ["Ga", 0.5, 0.3333, 0.1611], ["Ga", 0.6667, 0.6667, 0.1611], ["Ga", 0.8333, 1.0, 0.1611], ["Ga", 0.6667, 0.1667, 0.1611], ["Ga", 0.8333, 0.5, 0.1611], ["Ga", 0.0, 0.8333, 0.1611], ["Ga", 1.0, 0.3333, 0.1611], ["N", 0.0, 0.5, 0.1743], ["N", 0.1667, 0.8333, 0.1743], ["N", 0.0, 0.0, 0.1743], ["N", 0.1667, 0.3333, 0.1743], ["N", 0.3333, 0.6667, 0.1743], ["N", 0.3333, 0.1667, 0.1743], ["N", 0.5, 0.5, 0.1743], ["N", 0.6667, 0.8333, 0.1743], ["N", 0.5, 0.0, 0.1743], ["N", 0.6667, 0.3333, 0.1743], ["N", 0.8333, 0.6667, 0.1743], ["N", 0.8333, 0.1667, 0.1743], ["Ga", 0.0, 0.5, 0.2148], ["Ga", 0.1667, 0.8333, 0.2148], ["Ga", 0.0, 0.0, 0.2148], ["Ga", 0.1667, 0.3333, 0.2148], ["Ga", 0.3333, 0.6667, 0.2148], ["Ga", 0.3333, 0.1667, 0.2148], ["Ga", 0.5, 0.5, 0.2148], ["Ga", 0.6667, 0.8333, 0.2148], ["Ga", 0.5, 0.0, 0.2148], ["Ga", 0.6667, 0.3333, 0.2148], ["Ga", 0.8333, 0.6667, 0.2148], ["Ga", 0.8333, 0.1667, 0.2148], ["N", 0.1667, 0.6667, 0.2281], ["N", 0.3333, 1.0, 0.2281], ["N", 0.1667, 0.1667, 0.2281], ["N", 0.3333, 0.5, 0.2281], ["N", 0.5, 0.8333, 0.2281], ["N", 0.5, 0.3333, 0.2281], ["N", 0.6667, 0.6667, 0.2281], ["N", 0.8333, 1.0, 0.2281], ["N", 0.6667, 0.1667, 0.2281], ["N", 0.8333, 0.5, 0.2281], ["N", 0.0, 0.8333, 0.2281], ["N", 1.0, 0.3333, 0.2281], ["H", 0.3333, 1.0, 0.2491], ["H", 0.1667, 0.1667, 0.2491], ["H", 0.3333, 0.5, 0.2491], ["H", 0.5, 0.8333, 0.2491], ["H", 0.6667, 0.6667, 0.2491], ["H", 0.6667, 0.1667, 0.2491], ["H", 0.8333, 0.5, 0.2491], ["H", 0.0, 0.8333, 0.2491], ["H", 1.0, 0.3333, 0.2491], ["O", 0.8289, 0.1699, 0.6147], ["La", 0.9829, 0.2102, 0.6503], ["O", 0.8482, 0.7475, 0.6643], ["Al", 0.1874, 0.5198, 0.6353], ["N", 0.655, 0.6012, 0.8375], ["N", 0.1644, 0.323, 0.9536], ["La", 0.8468, 0.5239, 0.6493], ["Al", 0.6527, 0.13, 0.9501], ["N", 0.1743, 0.4758, 0.6725], ["Al", 0.4078, 0.0118, 0.7374], ["La", 0.4346, 0.1175, 0.6582], ["N", 0.1558, 0.828, 0.9595], ["Al", 0.8086, 0.7758, 0.8388], ["Al", 0.9866, 0.0522, 0.6992], ["N", 0.935, 0.1137, 0.9091], ["La", 0.1033, 0.0305, 0.8235], ["O", 0.9983, 0.5631, 0.8545], ["Al", 0.9981, 0.8486, 0.9497], ["La", 0.1287, 0.0997, 0.7563], ["La", 0.4626, 0.3679, 0.7283], ["N", 0.9845, 0.9808, 0.6204], ["O", 0.3068, 0.8494, 0.8652], ["O", 0.9509, 0.638, 0.749], ["Al", 0.406, 0.4438, 0.7883], ["O", 0.7553, 0.8406, 0.8093], ["Al", 0.0679, 0.4994, 0.8802], ["O", 0.2994, 0.6463, 0.96], ["N", 0.1311, 0.0596, 0.8738], ["O", 0.6756, 0.7999, 0.618], ["La", 0.3895, 0.774, 0.9022], ["O", 0.6902, 0.3397, 0.6164], ["La", 0.7055, 0.1339, 0.7088], ["O", 0.3309, 0.1357, 0.9617], ["Al", 0.8509, 0.5061, 0.7239], ["O", 0.1707, 0.6736, 0.7892], ["O", 0.3476, 0.6621, 0.6189], ["O", 0.7247, 0.0752, 0.866], ["O", 0.3842, 0.3761, 0.6708], ["O", 0.708, 0.5114, 0.9075], ["O", 0.0336, 0.519, 0.6208], ["O", 0.0593, 0.8765, 0.7797], ["O", 0.6741, 0.7881, 0.7475], ["O", 0.9139, 0.3492, 0.8916], ["O", 0.6525, 0.299, 0.9619], ["O", 0.3702, 0.5417, 0.9113], ["La", 0.0731, 0.4549, 0.8167], ["La", 0.7562, 0.0462, 0.7813], ["Al", 0.8092, 0.1672, 0.8971], ["N", 0.5606, 0.9881, 0.7462], ["La", 0.1673, 0.2867, 0.8969], ["N", 0.1179, 0.6225, 0.9105], ["La", 0.4976, 0.2145, 0.7986], ["O", 0.7147, 0.227, 0.6624], ["Al", 0.8391, 0.8104, 0.6313], ["O", 0.8217, 0.8845, 0.8672], ["N", 0.1823, 0.3576, 0.621], ["O", 0.6146, 0.2531, 0.8471], ["O", 0.4057, 0.3137, 0.8896], ["O", 0.9887, 0.9227, 0.7191], ["O", 0.8475, 0.6839, 0.961], ["O", 0.6273, 0.8516, 0.906], ["Al", 0.3603, 0.5232, 0.6819], ["Al", 0.3224, 0.5027, 0.947], ["O", 0.6744, 0.1782, 0.9149], ["O", 0.4598, 0.1113, 0.7049], ["La", 0.4138, 0.4901, 0.8572], ["O", 0.3644, 0.3292, 0.8175], ["N", 0.8554, 0.344, 0.7291], ["O", 0.843, 0.669, 0.6145], ["O", 0.3848, 0.5421, 0.7184], ["Al", 0.5778, 0.7132, 0.8198], ["La", 0.0935, 0.4272, 0.7201], ["La", 0.6972, 0.7538, 0.6979], ["O", 0.1006, 0.102, 0.6706], ["La", 0.4315, 0.736, 0.7507], ["N", 0.4952, 0.5246, 0.9593], ["N", 0.4869, 0.9844, 0.9606], ["O", 0.011, 0.5244, 0.9654], ["La", 0.776, 0.6847, 0.7694], ["N", 0.5861, 0.0346, 0.8103], ["O", 0.9461, 0.838, 0.9136], ["Al", 0.693, 0.1886, 0.6272], ["N", 0.8292, 0.1734, 0.9608], ["O", 0.3793, 0.139, 0.756], ["La", 0.1001, 0.813, 0.6985], ["O", 0.3262, 0.9744, 0.9125], ["N", 0.9757, 0.9912, 0.9617], ["Al", 0.3283, 0.9822, 0.9487], ["N", 0.5152, 0.764, 0.8511], ["Al", 0.5098, 0.6734, 0.6328], ["La", 0.4777, 0.328, 0.9357], ["La", 0.0889, 0.7931, 0.8805], ["O", 0.001, 0.1184, 0.7903], ["O", 0.2886, 0.3485, 0.7611], ["O", 0.0433, 0.1996, 0.7202], ["La", 0.3693, 0.8347, 0.8212], ["O", 0.8228, 0.0135, 0.6863], ["O", 0.97, 0.7915, 0.8391], ["Al", 0.1498, 0.6612, 0.9481], ["N", 0.3115, 0.1781, 0.6234], ["O", 0.2071, 0.9328, 0.6562], ["La", 0.755, 0.4801, 0.86], ["O", 0.851, 0.2769, 0.818], ["N", 0.5107, 0.682, 0.6691], ["N", 0.1752, 0.4467, 0.8597], ["Al", 0.6998, 0.1582, 0.8363], ["O", 0.4855, 0.5072, 0.6183], ["O", 0.3185, 0.0404, 0.824], ["N", 0.4341, 0.6215, 0.7958], ["O", 0.9522, 0.5745, 0.6926], ["O", 0.7034, 0.5344, 0.7208], ["N", 0.2471, 0.8361, 0.7369], ["Al", 0.143, 0.0361, 0.6406], ["La", 0.6848, 0.697, 0.9281], ["Al", 0.9701, 0.1439, 0.9476], ["O", 0.5283, 0.0441, 0.6192], ["Al", 0.1149, 0.7614, 0.7656], ["O", 0.5622, 0.4491, 0.7738], ["La", 0.3861, 0.1088, 0.8724], ["Al", 0.34, 0.3515, 0.6349], ["La", 0.8496, 0.4323, 0.932], ["Al", 0.9607, 0.98, 0.892], ["Al", 0.6656, 0.8921, 0.8706]]}, "definitions": "The barrier for holes is the channel's valence edge less the insulator's, and that for electrons is the insulator's conduction edge less the channel's. By our own rule, the glass's valence edge passes over one filled level for every 20 anions, which in oxides usually puts it 0.2 to 0.7 eV under the highest, and with nitrogen can put it further. Its conduction edge passes over up to as many empty levels that are spread over fewer than ten atoms.", "run_times": ["r²SCAN and HSE06 on the channel's crystal (4 atoms): 11 s on 16 vCPUs (Intel Xeon).", "melt, quench and vibrations of the glass with PET-MAD, 6 runs (106 atoms): 1,598 to 2,016 s each on 4 vCPUs (AMD EPYC).", "r²SCAN relaxation of the glass in the DFT code, 6 runs (106 atoms): 234 to 486 s each on 16 vCPUs (AMD EPYC).", "levels of the glass in the DFT code, once with HSE06 and twice with dielectric-dependent PBE0, 6 runs (106 atoms): 245 to 659 s each on 16 vCPUs (AMD EPYC, Intel Xeon).", "melt and quench of the insulator on the channel with PET-MAD, 10 runs (291 atoms): 1,149 to 1,602 s each on 16 vCPUs (AMD EPYC).", "r²SCAN relaxation of the stack in the DFT code, 10 runs (381 atoms): 429 to 1,952 s each on 16 vCPUs (AMD EPYC, Intel Xeon)."]}